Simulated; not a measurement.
{"formula": "AgNiScF6", "space_group": "P-31c", "property": "magnetic ground state among collinear orders", "method": {"name": "r²SCAN+U (U = 2.4 eV on Ni)", "program": "dft", "known_error": "On oxides and halides with a U in our tests, it told rightly whether a magnet has a net moment or is an antiferromagnet in 158 of 184, missed measured ordered moments by 0.3 μB on average, and gave an order to 10 of 11 that really have none. Its competing phases and elements may have used any of our builds. Put on one zero, their energies agreed within 0.13 meV per atom in nine of ten, but about one magnetic run in fifty ended in another state."}, "notes": ["The moments are spins alone, and a site's is that within a sphere whose radius is about 0.4 of its atom's shortest bond.", "In our tests on five chlorides and bromides, the gap in r²SCAN with a U was up to 1.5 eV too narrow. We have tested no fluoride, whose gap may be several eV too narrow."], "caution": "Some of these results are doubtful; see the notes after them.", "values": {"magnetic_order": "ferromagnetic", "kind_of_order_is_decided_in_this_method": false, "net_moment_μB_per_formula_unit": 2.0, "magnetisation_T": 0.18, "site_moments_μB": {"Ni": 1.75}, "list_of_orders": [{"order": "spins opposed in none of the Ni–Ni pairs at 5.39 Å and all at 5.94 Å", "energy_meV_per_magnetic_atom": -0.1}, {"order": "spins opposed in 2/3 of the Ni–Ni pairs at 5.39 Å and 2/3 at 5.94 Å", "energy_meV_per_magnetic_atom": -0.1}, {"order": "spins opposed in 2/3 of the Ni–Ni pairs at 5.39 Å and half at 5.94 Å", "energy_meV_per_magnetic_atom": -0.1}, {"order": "spins opposed in 2/3 of the Ni–Ni pairs at 5.39 Å and 1/3 at 5.94 Å", "energy_meV_per_magnetic_atom": -0.1}, {"order": "parallel spins", "energy_meV_per_magnetic_atom": 0}]}, "structure": {"cell": {"a": 5.392, "c": 10.129}, "sites": [["Ag", "2b", 0, 0, 0], ["Ni", "2c", "1/3", "2/3", 0.25], ["Sc", "2d", "2/3", "1/3", 0.25], ["F", "12i", 0.0018, 0.3704, 0.1436]], "relaxed_in": "r²SCAN+U (U = 2.4 eV on Ni)", "starting_structure": "a calculated one from the Alexandria database"}, "ground_state": {"method": "r²SCAN+U", "program": "dft", "energy_above_hull_meV_per_atom": 53}, "notes_on_the_results": {"notes": ["By their coarse meshes of k-points, the list's energies can be several meV off.", "The lowest orders that were compared lie within 1 meV per magnetic atom of each other, so in this method the crystal would order only below about 10 K, if at all, unless other pairs of spins couple more strongly.", "The magnetic order is undecided, since the lowest states are too close to rank with confidence. One of them has opposed spins and no net moment, and the values are for another.", "No state is clearly lower than this one, of those found from seven collinear starts. The list's distances and energies, per Ni, are from rougher runs with fewer k-points, on the structure relaxed from parallel spins. With the full k-points, and relaxed only where that promised a gain, the best other state lies 0.1 meV per Ni lower. That is so slight that parallel spins are shown by convention. The list leaves out further states, from 0.0 up."]}}